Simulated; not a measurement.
{"material": "amorphous C₈₅Si₁₅ at 2.106 g/cm³", "nominal_atomic_percent": {"C": 85.0, "Si": 15.0}, "how_its_cells_were_made": "Learned potentials (NEPs) cooled 6 melts of about 100 atoms (starting temperature 3900 to 4600 K) at 140 to 640 K/ps, at the stated density. Of several coolings of each, the amorphous one of lowest energy was annealed by the learned potential PET-MAD. The amorphous ones were 5 from NEP89. VASP, in r²SCAN+rVV10 without spin, then relaxed each glass's atoms at 0 K. Springs hindered gas molecules from forming while it was hot. The density is an input. So fast a quench leaves far more dangling bonds than a real film has, and the composition may really crystallise or unmix.", "remarks": ["Some of these results are doubtful; see the notes after them."], "cell": "Number 4 of 5. One cell's values scatter about the glass's.", "atoms_in_the_cell": {"C": 85, "Si": 15}, "structure": {"method": "A learned potential's quench, last relaxed in r²SCAN+rVV10 by our DFT code.", "cubic_cell_side_angstrom": 10.438, "positions_angstrom": {"C": [[7.52, 7.32, 1.29], [0.03, 5.13, 8.08], [0.7, 6.19, 3.13], [3.12, 2.38, 6.69], [5.58, 4.63, 3.99], [3.35, 9.81, 1.93], [7.36, 0.42, 4.44], [2.01, 9.98, 8.67], [8.7, 9.25, 2.14], [0.83, 6.65, 1.69], [5.21, 3.88, 1.5], [2.4, 2.17, 5.47], [7.57, 0.42, 0.47], [7.76, 9.62, 1.05], [0.96, 6.73, 9.7], [1.37, 7.92, 1.69], [5.22, 0.12, 3.38], [3.87, 8.03, 6.61], [7.3, 6.07, 6.51], [6.5, 0.64, 10.01], [5.76, 9.26, 5.44], [4.32, 0.34, 2.26], [8.52, 7.88, 2.33], [2.06, 7.24, 5.13], [9.27, 10.31, 5.76], [5.25, 4.86, 5.39], [2.67, 9.61, 0.61], [2.97, 9.04, 3.08], [3.93, 4.48, 5.9], [2.1, 6.11, 6.08], [4.3, 1.64, 1.69], [1.01, 4.78, 3.43], [7.35, 3.01, 10.01], [9.24, 3.39, 6.74], [6.95, 8.49, 0.6], [1.1, 8.12, 9.76], [9.82, 4.54, 9.13], [3.41, 7.29, 7.74], [8.24, 9.46, 6.06], [3.61, 9.0, 4.33], [0.05, 10.05, 6.6], [5.72, 4.76, 7.83], [6.44, 0.86, 3.47], [4.77, 4.5, 2.83], [3.17, 1.36, 7.62], [2.28, 2.96, 4.33], [4.01, 3.47, 6.88], [2.05, 4.38, 4.26], [5.52, 10.05, 9.84], [4.28, 0.12, 9.37], [1.53, 7.21, 3.86], [3.01, 10.02, 9.73], [0.96, 9.02, 8.65], [5.27, 8.45, 6.54], [7.06, 9.79, 5.34], [2.66, 5.02, 5.42], [0.73, 6.01, 0.48], [2.2, 6.48, 7.52], [1.11, 6.11, 8.35], [5.82, 8.67, 10.19], [7.31, 7.22, 7.28], [1.92, 8.17, 2.94], [2.16, 0.36, 7.54], [1.57, 1.01, 5.25], [1.11, 0.93, 3.9], [8.8, 0.83, 4.68], [6.34, 1.99, 9.53], [5.06, 3.44, 7.83], [7.34, 5.96, 1.07], [4.87, 9.64, 4.41], [5.41, 2.44, 1.84], [5.27, 2.27, 8.62], [9.72, 1.9, 1.93], [1.26, 0.29, 6.44], [1.64, 2.18, 3.29], [1.61, 8.65, 0.55], [9.89, 4.62, 6.78], [6.03, 7.84, 7.51], [5.67, 5.47, 9.05], [3.76, 4.19, 1.95], [3.12, 8.17, 5.39], [6.61, 2.05, 2.58], [10.39, 9.09, 7.66], [4.24, 1.27, 8.54], [6.09, 5.22, 6.49]], "Si": [[8.46, 4.87, 2.07], [9.06, 6.07, 5.79], [8.91, 2.75, 4.98], [9.25, 6.51, 3.44], [0.47, 2.24, 0.42], [10.43, 3.18, 3.2], [8.93, 8.07, 7.04], [8.96, 3.01, 8.72], [8.02, 2.04, 1.18], [9.82, 0.38, 3.08], [10.26, 4.47, 0.43], [5.05, 7.25, 8.94], [2.67, 2.63, 1.7], [7.16, 3.64, 3.59], [6.32, 4.67, 0.13]]}}, "density": {"method": "It's an input.", "g_per_cm3": 2.11}, "pressure": {"method": "The static pressure at that density, in r²SCAN+rVV10 by our DFT code.", "known_error": "It was within 1.5 GPa of VASP's in 19 films. It depends on the quench, and isn't a prediction of a deposited film's stress.", "gpa": -2.9}, "thermal_conductivity": {"method": "Calculated by the harmonic theory of Allen and Feldman, in r²SCAN+rVV10 without spin, by our plane-wave PAW DFT code. That relaxed the cell's atoms again at its volume, to 0.003 eV/Å, and found its force constants by perturbation theory, at 500 eV and the k-point (¼, ¼, ¼). They were interpolated to 4×4×4 wavevectors. The long-ranged forces of the Born charges are left out in this cell, where the filled and empty levels at that k-point, which may be a defect's, lie within 0.5 eV, and the levels there are smeared by 0.05 eV. A mode's diffusivity sums its couplings to the others by the heat flux, and we gave that sum's delta function a Gaussian's standard deviation of 2.3 meV, which is four spacings of the lower half of the modes. The modes have Bose–Einstein statistics, and the structure is frozen at every temperature. Anharmonicity, the long free paths of sound waves, any electrons' heat and a film's interfaces are left out.", "known_error": "It failed its check, and can read far too low. For 17 films of silicon nitride, silicon and carbon at room temperature, it gave a median 0.7 of the measured value, and 0.4 to 1.0 for eight in ten. It told them apart no better than one constant does. Hydrogenated silicon came out at a third of the measured value, and a bulk diamond-like carbon at under a tenth. Three carbon films read 0.8 to 1.5 at room temperature, and 0.4 to 0.9 at 100 K.", "cautions": ["Some of these results are doubtful; see the notes after them."], "at_300_k_w_per_m_k": 1.25, "along_x_y_and_z_at_300_k_w_per_m_k": [1.12, 1.18, 1.43], "by_temperature_w_per_m_k": {"100 K": 0.425, "150 K": 0.698, "200 K": 0.924, "250 K": 1.1, "300 K": 1.25, "400 K": 1.45, "500 K": 1.58, "600 K": 1.66}, "notes_on_the_results": {"cautions": ["In this cell, halving or doubling the Gaussian changes the value at 100 K by 11%."]}}, "notes_on_the_results": {"remarks": ["1 of the 6 melts ended with crystallites or stacked layers, and is left out."]}, "run_times": ["r²SCAN+rVV10 relaxation, perturbation theory and Allen–Feldman sums in our DFT code (100 atoms): 424 s on 16 vCPUs (AMD EPYC)."]}